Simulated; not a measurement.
{"formula": "Cr4InGeN2", "space_group": "P-6m2", "property": "optical response and colour of a metal", "method": {"name": "r²SCAN", "program": "dft", "known_error": "In our tests on 21 metals, its reflectance near 633 nm missed the measured one by 4 percentage points in the median, but by 19 to 28 in copper, TiN and AuAl₂, and in an earlier test by 38 in VN."}, "notes": ["The spectrum is that of independent particles, without local fields or spin–orbit coupling. The free electrons' damping isn't calculated, but taken as 0.1 eV. The transitions between bands are smeared by 0.1 eV, and their lifetimes, which would smooth peaks and dips, are left out.", "A reflectance is a flat surface's at normal incidence, and the colour is that of its mirror reflection in daylight. They and ε are means over polarisations. The film is free-standing and has that mean ε, and the sunlight is AM1.5G. The sphere is far smaller than the wavelength, and a value for a range is a mean over photon energy. The dip is the lowest clear local minimum from 390 to 750 nm, and its place is only rough.", "These are the figures of the magnetic order that is given, and can change much with that order. The plasma energy and colour can be far off if the moments are false.", "The lowest plasmon is taken as the first energy at which ε₁ rises through zero with an ε₂ under 2, or under 5 if that zero is sharp. The strongest peak of energy loss can lie far higher. Over 8 eV ε₁ often grazes zero, so the plasmon can be many eV wide, and another zero could have counted. Its energy hasn't been tested against measurement.", "The remaining notes are on the crystal's structure and ground state.", "r²SCAN can give a metal moments that are too large, or that the real one lacks, and can choose the wrong order.", "r²SCAN's large moments on Cr made several metals' volumes over 5% too large in our tests.", "r²SCAN puts the magnetic metals Cr, Fe and Co too low in energy beside many of their compounds, so this crystal's energy above the hull may be too high."], "values": {"unscreened_plasma_energy_of_free_electrons_eV": 2.61, "least_unscreened_plasma_energy_over_polarisations_eV": 0.93, "polarisation_of_plasmon_and_onset": "across c", "lowest_plasmon_eV": 14.62, "interband_onset_eV": null, "reflectance_percent": {"450 nm": 50, "550 nm": 49, "633 nm": 51, "650 nm": 51}, "permittivity_at_633_nm": {"ε1": 4.8, "ε2": 21}, "dip_in_reflectance": {"wavelength_nm": 400, "reflectance_percent": 47}, "interband_ε2": {"0.5 eV": 22, "0.75 eV": 49, "1 eV": 37, "1.25 eV": 24, "1.5 eV": 23, "2 eV": 20, "3 eV": 16, "5 eV": 9.5}, "colour_CIELAB": {"L*": 76, "a*": 1, "b*": 0, "C*": 1}, "sunlight_absorbed_by_an_opaque_piece_percent": 47, "daylight_through_a_10_nm_film_percent": 23, "width_of_hyperbolic_range_eV": 0.0, "absorption_of_a_small_sphere_in_water_um2_per_um3": {"400 to 700 nm": 12, "700 to 1350 nm": 4.8}, "mean_interband_ε2_from_800_to_2500_nm": 32}, "structure": {"cell": {"a": 3.044, "c": 12.713}, "sites": [["Cr", "2g", 0, 0, 0.3467], ["Cr", "2h", "1/3", "2/3", 0.1853], ["In", "1a", 0, 0, 0], ["Ge", "1d", "1/3", "2/3", 0.5], ["N", "2i", "2/3", "1/3", 0.2555]], "relaxed_in": "r²SCAN", "starting_structure": "a calculated one from the Open Quantum Materials Database"}, "ground_state": {"method": "r²SCAN", "program": "dft", "energy_above_hull_meV_per_atom": 88, "magnetic_order": "antiferromagnetic"}, "notes_on_the_results": {"notes": ["The free electrons' plasma energy is 2.61 eV (3.1 across c and 0.9 along c). The plasmon is given for light polarised across c, where the crystal conducts best. That polarisation's ε₁ first rises through zero at 0.49 eV, but with an ε₂ of 36 that is too damped to count as a plasmon. The lowest zero that is sharp, or has little loss, is the plasmon at 14.62 eV.", "Up to 8 eV, the mean ε₂ of the transitions between bands has a local peak of 50 at 0.8 eV. For light polarised across c, the ε₂ of the transitions between bands is already over 1 at 0.3 eV, the lowest energy that is looked at, so no onset is given. A clear window, in which it stays under 1 just above the plasmon, is looked for only where the plasmon lies under 5 eV.", "At 633 nm, depending on the polarisation, it reflects 54% across c and 46% along c, a contrast of 9 points by the unrounded values.", "The absorption of a small sphere of it in water has no strong, clear peak between 0.5 and 5 eV, but rises to 55 μm² per μm³ by 5 eV. The sphere's plasmon needs ε₁ near −3.5 and a small ε₂.", "From 3.34 eV to 4.08 eV, ε₁ is negative for one polarisation and positive for another, and that is the widest of several such stretches. But to count as hyperbolic it has to be larger in size than ε₂ in both, and no such range is 0.05 eV wide. Within that stretch it comes nearest at 3.94 eV, where ε is −2.9 + 13i across c and 3.9 + 17i along c."]}, "run_times": {"this_property": ["r²SCAN single point with independent-particle optics (8 atoms, 1,024 k-points, 101 bands, k·p interpolation between the k-points, spin-polarised): 54 s on 16 vCPUs (AMD EPYC)."]}}